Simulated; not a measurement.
{"formula": "Ti2NbRu", "space_group": "P4/mmm", "property": "Mössbauer parameters", "of": {"nucleus": "99Ru"}, "method": {"name": "r²SCAN", "program": "dft", "known_error": "In our tests its isomer shifts missed 11 measured ones by 0.06 mm/s on average, of a range of 1.9."}, "notes": ["The parameters are for atoms at rest. Velocities are for the γ ray of 89.4 keV. The coupling is eQVzz, for the excited level's tabulated quadrupole moment Q of +231 mb (Stone, IAEA, INDC(NDS)-0833, 2021).", "The isomer shift is against Ru metal, from the density at the nucleus by a straight line that is fitted to the measured shifts of 11 sites. Four of those are complex ions, which we calculated in salts of our own choice. We haven't compared this nucleus's calculated couplings with measured ones."], "structure": {"cell": {"a": 3.073, "c": 6.756}, "sites": [["Ti", "2g", 0, 0, 0.2759], ["Nb", "1c", 0.5, 0.5, 0], ["Ru", "1d", 0.5, 0.5, 0.5]], "relaxed_in": "r²SCAN", "starting_structure": "a calculated one from the Alexandria database"}, "values": {"sites": {"Ru": {"isomer_shift_mm_per_s": 0.05, "quadrupole_coupling_mm_per_s": -0.07, "Vzz_1e21_V_per_m2": -0.96, "asymmetry": 0, "Vzz_axis": "along c"}}}, "ground_state": {"method": "r²SCAN", "program": "dft", "energy_above_hull_meV_per_atom": 37, "magnetic_order": "none"}, "notes_on_the_results": {"notes": ["By Löwdin's projections, Ru's d orbitals hold 7.43 electrons, and dxy + dx²−y² − (dxz + dyz)/2 − dz² is −0.03, with z along the axis of Vzz. These counts move charge from anions to cations, so they compare only between sites with like neighbours, and to about 0.03 electron. A positive imbalance makes Vzz more positive, but uneven p orbitals, which aren't counted, often outweigh it."]}, "run_times": {"this_property": ["r²SCAN single point with electric field gradients (4 atoms, 15,552 k-points): 16 s on 16 vCPUs (AMD EPYC).", "r²SCAN single point with electric field gradients (4 atoms, 6,174 k-points): 28 s on 4 vCPUs (Intel Xeon).", "r²SCAN single point (4 atoms, 3,150 k-points): 19 s on 4 vCPUs (AMD EPYC).", "Together these used 7.4 vCPU-minutes."]}}